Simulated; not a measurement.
{"material": "ZrO2 with La on 12.5% of the cation sites and compensating vacancies on 3.12% of the O sites, with the dopants filling adjacent cation planes in turn, normal to the polar phase's c axis, stress-free", "series": ["ZrO2 with 4 La on cation sites and 2 anion vacancies, in a cell of 32 formula units, stress-free: the dopants' arrangement changes", "ZrO2 with 4 X on cation sites and 2 anion vacancies, in a cell of 32 formula units, with the dopants filling adjacent cation planes in turn, normal to the polar phase's c axis, stress-free: the element X changes", "ZrO2 with 2n La on cation sites and n anion vacancies, in a cell of 32 formula units, with the dopants filling adjacent cation planes in turn, normal to the polar phase's c axis, stress-free: the number n changes"], "method": "Plane-wave PAW DFT in our DFT code, with static nuclei, in a neutral periodic cell of 32 formula units, Zr28La4O62. Structures were searched with the learned potential PET-MAD, which also proposed the steps, and relaxed on r²SCAN+rVV10's forces at the k-point (¼, ¼, ¼). Values in r²SCAN, PBEsol and LDA are each relaxed again in that functional, on its own lattice, and HSE06's are single points on the r²SCAN+rVV10 structures. Energies, gaps and charges are taken on four k-points that include Γ, after a search for lower electronic states, which also tries spin in the main method, and in the others if the gap is narrow. A gap is between the last filled and the first empty level there, a defect's included. The smooth cutoff is centred at 570 eV, or 510 eV in HSE06. The cell's edges are free and its angles held, but for the monoclinic phase's own. The polar phase's long axis is a, its polar and spacer layers alternate along b, and its polar axis is c. Space groups are those of the pure oxides. Each phase was tested for a plateau by relaxing its atoms further, towards 0.001 eV/Å, and then its cell if they moved, and any fall of over 0.5 meV per formula unit was kept. Coordinations are Hoppe's effective ones, with their weighted bond lengths. PET-MAD tried each compensating vacancy or guest anion on each site in turn, separately in each stress-free phase. With several such vacancies that reaches only a few of their arrangements, so a phase's lowest one may lie several to tens of meV per formula unit under the one that is given. The search for the tetragonal phase leans against forms in which Hf and Zr lose their eighth bond, and of two searches for a sevenfold phase, one that keeps it whole is preferred to one that half collapses. Two cells' levels are lined up by the mean electrostatic potential at their O atoms. There is no vibrational, surface or interface energy.", "known_errors": ["The checks against measurements give mean differences, for r²SCAN+rVV10 unless another method is named. Our marks were set beforehand. A value's is in brackets, and changes between compositions or stresses have to be within 50% of their size, with 80% going the right way.", "The polar phase's lattice constants, against measured ones of HfO2 with Ce, Y or Zr and of ZrO2: 0.6% off on 16 values (mark 1%). This met our marks.", "The HSE06 gap, against a film of Hf0.5Zr0.5O2: 6% too high on 1 value (mark 10%). This met our marks.", "The tetragonal phase's energy over the monoclinic's at 0 K, against the heats of that change in hot HfO2 and ZrO2: 28% too high on 2 values (mark 30%); the change is 98% off. This missed our marks.", "Whether the dopants with which one lab found a high remanent polarisation (Y, La, Sr, Ba, Nd, Sm and Er) favour polar over monoclinic HfO2, at 6.25%, more than those with a low one (Al, Ga, In, Mg, Co and Ni): 42 of 42 pairs go the right way. This met our marks. The order within either group wasn't tested.", "Which way HfO2's phases move with more Y, Sr, Ba, Mg or Ce, against experiment: 5 of 6 go the right way. This met our marks. The wrong one is Mg's.", "Other dopants weren't checked, nor the effects of vacancies or strain.", "VASP's r²SCAN+rVV10 differs by 6% on 23 energies (of 36 meV per formula unit on average).", "In undoped crystals, on 33 energies (of 47 meV per formula unit on average), the differences from the RPA are 6% for r²SCAN+rVV10, 33% for r²SCAN, 13% for PBEsol, 35% for LDA and 50% for HSE06.", "A doped cell's stress-free phases are searched twice, the second time harder. So a lower form may remain.", "Another quasi-random arrangement of the dopants changed 84 energies between phases by 24% on average, and 28 meV per formula unit at most."], "doubts": ["Some of these results are doubtful; see the notes after them."], "energy_over_the_monoclinic_phase_meV_per_formula_unit": {"antipolar orthorhombic (Pbca)": {"r²SCAN+rVV10": -37.6, "r²SCAN": -21.0, "PBEsol": -28.5, "LDA": -50.5, "HSE06": -12.8, "methods_agree_on_the_sign": "yes"}, "tetragonal (P4₂/nmc)": {"r²SCAN+rVV10": -50.5, "r²SCAN": -33.3, "PBEsol": -35.5, "LDA": -60.8, "HSE06": -24.2, "methods_agree_on_the_sign": "yes"}}, "lowest_of_these": {"r²SCAN+rVV10": "tetragonal", "r²SCAN": "tetragonal", "PBEsol": "tetragonal", "LDA": "tetragonal", "HSE06": "tetragonal"}, "phases": {"polar orthorhombic (Pca2₁)": {"search": "PET-MAD relaxed 307 starts, of which 160 kept this phase, and r²SCAN+rVV10 refined 6.", "not_found": "In r²SCAN+rVV10 it distorted past our own limits for counting it as that phase, or changed its variant. It ended 0.40 Å rms from the pure polar phase, with 7 atoms over 0.7 Å from its sites, and 37% of the way to the antipolar phase. That end lies at -36.3 meV per formula unit from the monoclinic phase."}, "monoclinic (P2₁/c)": {"search": "PET-MAD relaxed 203 starts, of which 184 kept this phase, and r²SCAN+rVV10 refined 16.", "r²SCAN+rVV10": {"a_b_c_A": [5.344, 5.182, 5.272], "angles_deg": [90.0, 90.0, 97.8], "volume_per_cation_site_A3": 36.17, "by_element": {"La": {"coordination": 7.1, "bond_A": 2.432, "bader_charge_e": 2.15}, "Zr": {"coordination": 6.4, "bond_A": 2.135, "bader_charge_e": 2.67}, "O": {"coordination": 3.2, "bond_A": 2.15, "bader_charge_e": -1.34}}}, "r²SCAN": {"a_b_c_A": [5.383, 5.203, 5.277], "angles_deg": [90.0, 90.0, 98.0]}, "PBEsol": {"a_b_c_A": [5.344, 5.176, 5.255], "angles_deg": [90.0, 90.0, 98.2]}, "LDA": {"a_b_c_A": [5.285, 5.134, 5.221], "angles_deg": [90.0, 90.0, 98.0]}, "gap_eV": {"r²SCAN+rVV10": 4.19, "r²SCAN": 4.19, "PBEsol": 3.68, "LDA": 3.68, "HSE06": 5.29}, "lowest_sites_found": [{"what": "anion vacancy", "bonded_sites": ["La", "Zr", "Zr"], "nearest_dopant_A": 2.1, "nearest_vacancy_A": 4.1}, {"what": "anion vacancy", "bonded_sites": ["La", "Zr", "Zr"], "nearest_dopant_A": 2.1, "nearest_vacancy_A": 4.1}]}, "antipolar orthorhombic (Pbca)": {"search": "PET-MAD relaxed 235 starts, of which 181 kept this phase, and r²SCAN+rVV10 refined 8.", "r²SCAN+rVV10": {"a_b_c_A": [5.254, 5.122, 5.192], "volume_per_cation_site_A3": 34.93, "by_element": {"La": {"coordination": 7.7, "bond_A": 2.442, "bader_charge_e": 2.15}, "Zr": {"coordination": 6.7, "bond_A": 2.152, "bader_charge_e": 2.68}, "O": {"coordination": 3.4, "bond_A": 2.168, "bader_charge_e": -1.35}}}, "r²SCAN": {"a_b_c_A": [5.267, 5.134, 5.204]}, "PBEsol": {"a_b_c_A": [5.238, 5.11, 5.177]}, "LDA": {"a_b_c_A": [5.195, 5.073, 5.14]}, "gap_eV": {"r²SCAN+rVV10": 4.1, "r²SCAN": 4.11, "PBEsol": 3.61, "LDA": 3.62, "HSE06": 5.21}, "lowest_sites_found": [{"what": "anion vacancy", "bonded_sites": ["La", "Zr", "Zr"], "nearest_dopant_A": 2.1, "nearest_vacancy_A": 5.3}, {"what": "anion vacancy", "bonded_sites": ["La", "Zr", "Zr"], "nearest_dopant_A": 2.1, "nearest_vacancy_A": 5.3}]}, "tetragonal (P4₂/nmc)": {"search": "PET-MAD relaxed 299 starts, of which 225 kept this phase, and r²SCAN+rVV10 refined 14.", "r²SCAN+rVV10": {"a_b_c_A": [5.2, 5.153, 5.207], "volume_per_cation_site_A3": 34.88, "by_element": {"La": {"coordination": 7.3, "bond_A": 2.437, "bader_charge_e": 2.16}, "Zr": {"coordination": 6.6, "bond_A": 2.15, "bader_charge_e": 2.69}, "O": {"coordination": 3.3, "bond_A": 2.165, "bader_charge_e": -1.35}}, "rms_shift_from_the_pure_phase_A": 0.38, "share_of_Hf_and_Zr_with_eight_bonds_of_those_that_vacancies_allow": 0.43}, "r²SCAN": {"a_b_c_A": [5.224, 5.164, 5.217]}, "PBEsol": {"a_b_c_A": [5.179, 5.139, 5.191]}, "LDA": {"a_b_c_A": [5.126, 5.101, 5.155]}, "gap_eV": {"r²SCAN+rVV10": 4.23, "r²SCAN": 4.27, "PBEsol": 3.71, "LDA": 3.66, "HSE06": 5.35}, "lowest_sites_found": [{"what": "anion vacancy", "bonded_sites": ["La", "Zr", "Zr", "Zr"], "nearest_dopant_A": 2.1, "nearest_vacancy_A": 3.3}, {"what": "anion vacancy", "bonded_sites": ["La", "Zr", "Zr", "Zr"], "nearest_dopant_A": 2.1, "nearest_vacancy_A": 3.3}]}, "non-polar orthorhombic (Pbcn)": {"search": "PET-MAD relaxed 387 starts, of which 0 kept this phase, and r²SCAN+rVV10 refined 2.", "not_found": "In r²SCAN+rVV10 it relaxed to a structure nearer to the cubic phase. It ended 0.46 Å rms from the pure cubic phase, with 7 atoms over 0.7 Å from its sites, and 30% of the way to the antipolar phase. That end lies at -35.5 meV per formula unit from the monoclinic phase."}}, "r²SCAN+rVV10_structure_of_the_polar_start's_end": {"cell_A": [[10.498, 0.0, 0.0], [0.0, 10.335, 0.0], [0.0, 0.0, 10.349]], "fractional_positions": {"La": "0.9946 0.9898 0.0086; 0.4796 0.4885 0.0086; 0.7554 0.2634 0.0064; 0.7261 0.7560 0.0113", "Zr": "0.0170 0.0087 0.5063; 0.9798 0.2419 0.2654; 0.9995 0.2355 0.7559; 0.9878 0.5048 0.0232; 0.0188 0.5069 0.5083; 0.9871 0.7454 0.2602; 0.9990 0.7431 0.7494; 0.2352 0.0101 0.2566; 0.2436 0.0096 0.7520; 0.2122 0.2604 0.0311; 0.2668 0.2420 0.4983; 0.2353 0.5138 0.2572; 0.2356 0.5070 0.7527; 0.2589 0.7580 0.0252; 0.2678 0.7443 0.5048; 0.4873 0.0004 0.0228; 0.5169 0.0031 0.5082; 0.4834 0.2407 0.2529; 0.4759 0.2439 0.7435; 0.5151 0.5073 0.5053; 0.4925 0.7410 0.2604; 0.4803 0.7393 0.7549; 0.7346 0.0140 0.2601; 0.7424 0.0048 0.7461; 0.7659 0.2446 0.5155; 0.7366 0.5098 0.2634; 0.7326 0.5070 0.7436; 0.7661 0.7438 0.5086", "O": "0.1127 0.1280 0.1511; 0.1188 0.1426 0.3876; 0.1389 0.1413 0.6313; 0.1412 0.1348 0.8793; 0.1060 0.3822 0.1594; 0.1761 0.4044 0.4198; 0.0779 0.4003 0.6715; 0.2915 0.3804 0.9036; 0.1255 0.6247 0.1227; 0.1198 0.6412 0.3787; 0.1386 0.6434 0.6253; 0.0778 0.5893 0.8663; 0.1191 0.8655 0.1675; 0.1832 0.9050 0.4234; 0.0745 0.9083 0.6736; 0.1842 0.8814 0.9007; 0.3556 0.1330 0.1177; 0.3694 0.1078 0.3717; 0.3820 0.1068 0.6167; 0.4007 0.0867 0.8623; 0.3462 0.3695 0.1689; 0.4313 0.3450 0.4218; 0.3278 0.3472 0.6598; 0.3657 0.6343 0.1497; 0.3688 0.6079 0.3890; 0.3854 0.6029 0.6356; 0.3300 0.6331 0.8774; 0.3600 0.8863 0.1553; 0.4317 0.8478 0.4222; 0.3263 0.8459 0.6681; 0.4543 0.8249 0.9380; 0.6054 0.1200 0.1420; 0.6183 0.1446 0.3937; 0.6327 0.1438 0.6495; 0.5616 0.2979 0.9067; 0.6090 0.3740 0.1818; 0.6858 0.4101 0.4374; 0.5752 0.4050 0.6700; 0.6156 0.6197 0.1481; 0.6193 0.6447 0.3858; 0.6348 0.6441 0.6245; 0.6029 0.6203 0.8617; 0.6030 0.8790 0.1741; 0.6852 0.9069 0.4315; 0.5747 0.8999 0.6739; 0.6662 0.9785 0.9238; 0.8635 0.1300 0.1497; 0.8680 0.1110 0.3876; 0.8879 0.1070 0.6259; 0.8673 0.1173 0.8635; 0.8649 0.3827 0.1781; 0.9293 0.3433 0.4388; 0.8238 0.3367 0.6939; 0.0115 0.3258 0.9401; 0.8755 0.6265 0.1475; 0.8701 0.6078 0.3945; 0.8862 0.6039 0.6473; 0.8107 0.4980 0.9253; 0.8577 0.8786 0.1827; 0.9359 0.8426 0.4340; 0.8254 0.8418 0.6787; 0.9227 0.7955 0.9158"}}, "notes_on_the_results": {"doubts": ["The cell that is listed as the antipolar phase is strongly distorted, and lies 34% of the way to the cubic phase.", "The cell that is listed as tetragonal is so only on average. It has distorted with the cell's own period, and only 43% of the Hf and Zr that could have eight bonds keep them. An undistorted tetragonal phase would lie higher."]}, "run_times": ["one phase's search with PET-MAD, and its r²SCAN+rVV10 relaxations in our DFT code, 10 runs (94 atoms): 792 to 5,845 s each on 8 vCPUs (AMD EPYC, Intel Xeon).", "tighter r²SCAN+rVV10 relaxations of the phases in our DFT code, 3 runs (94 atoms): 64 to 126 s each on 8 vCPUs (AMD EPYC, Intel Xeon).", "r²SCAN+rVV10 single points in our DFT code, with a search for lower electronic states and Bader charges (94 atoms): 2,139 s on 8 vCPUs (Intel Xeon).", "the phases, bands and saddle relaxed again in r²SCAN, in our DFT code, with steps from PET-MAD (94 atoms): 192 s on 8 vCPUs (AMD EPYC).", "tighter r²SCAN relaxations of the phases in our DFT code (94 atoms): 305 s on 8 vCPUs (Intel Xeon).", "r²SCAN single points in our DFT code, with a search for lower electronic states (94 atoms): 170 s on 8 vCPUs (AMD EPYC).", "the phases, bands and saddle relaxed again in PBEsol, in our DFT code, with steps from PET-MAD (94 atoms): 437 s on 8 vCPUs (Intel Xeon).", "tighter PBEsol relaxations of the phases in our DFT code (94 atoms): 123 s on 8 vCPUs (AMD EPYC).", "PBEsol single points in our DFT code, with a search for lower electronic states (94 atoms): 56 s on 8 vCPUs (AMD EPYC).", "the phases, bands and saddle relaxed again in LDA, in our DFT code, with steps from PET-MAD (94 atoms): 475 s on 8 vCPUs (Intel Xeon).", "tighter LDA relaxations of the phases in our DFT code (94 atoms): 118 s on 8 vCPUs (AMD EPYC).", "LDA single points in our DFT code, with a search for lower electronic states (94 atoms): 49 s on 8 vCPUs (AMD EPYC).", "HSE06 single points in our DFT code, with a search for lower electronic states (94 atoms): 1,022 s on 16 vCPUs (AMD EPYC)."]}